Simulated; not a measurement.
{"material": "amorphous Al₆₁B₃₉ oxide", "family": "silicate glasses and oxynitrides", "design": {"base": "Al", "second": "B", "second_percent": 39, "third": null, "third_percent": 0, "fourth": null, "fourth_percent": 0, "nitrogen": 0}, "nominal_atomic_percent": {"Al": 24.4, "B": 15.6, "O": 60.0}, "method": "The learned potential PET-MAD-S 1.6 cooled 6 melts of about 100 atoms (starting temperature 3300 to 3700 K) at 90 to 100 K/ps, with its pressure corrected to DFT's, to 45% of their starting temperature, and then to 300 K in a few ps. r²SCAN+rVV10 then relaxed each glass's atoms and volume at 0 K. Springs kept the hot anions from pairing. So fast a quench leaves more disorder than a real glass has, and the composition may really crystallise or unmix. VASP then calculated the cells in r²SCAN+rVV10 at one k-point, without spin. A learned potential proposes how the ions follow a strain or a field, and directions in which it slides are pinned. That can leave one cell's modulus a fifth too high. The moduli are Voigt's averages, an upper bound. Neighbours are counted within 1.32 times the cation's usual distance to its three nearest anions, and their means are over the cations. The mean bond length averages each kind of bond's median. The formation energy is from the elements' crystals and molecules, with no correction. The electrons' responses are plain r²SCAN's. The spectrum is of independent electrons on a finer mesh, with the empty bands raised by HSE06's shift. Tauc's line is fitted where α is 30,000 to 200,000 per cm, and no gap is given where it ends well below the cells' lowest transitions. The index is at 633 nm, from ε∞ in a finite field, with that spectrum's dispersion.", "check_against_measurements": {"summary": "Against measurements on dense films and bulk glasses of oxides and oxynitrides, this method's mean error, and its root-mean-square error in a change, were: density 1% low and 5% (45 cases); Young's modulus 18% low and 21% (29 cases); index 1% high and 3% (34 cases); dielectric constant κ 3% low and 37% (76 cases); Tauc gap 13% low and 23% (31 cases, and 1 with no value). Over amorphous materials of all sorts, they were 1% high and 2% for 50 bond lengths, and 1% high and 13% for 53 coordination numbers. No formation energy or thermal conductivity was compared.", "properties": {"density": {"bar": "met", "least_change_taken_as_resolved": "12%"}, "Young's modulus": {"bar": "missed, with an error in a change of 21% (23% among films), against a bar of 11% and 64% for predicting no change", "least_change_taken_as_resolved": "26%"}, "refractive index": {"bar": "missed, with an error in a change of 4.1% among films, against a bar of 3.5% and 19% for predicting no change", "least_change_taken_as_resolved": "7%"}, "dielectric constant κ": {"bar": "missed, with an error in a change of 37% (45% among films), against a bar of 15% and 90% for predicting no change", "least_change_taken_as_resolved": "45%"}, "Tauc gap": {"bar": "missed, with an error in a change of 23%, against a bar of 9% and 39% for predicting no change", "least_change_taken_as_resolved": "26%"}, "mean bond length": {"bar": "missed, with an error in a change of 2.7% among films, against a bar of 2% and 22% for predicting no change", "least_change_taken_as_resolved": "4%"}, "mean coordination number": {"bar": "missed, with an error in a change of 13% (15% among films), against a bar of 10% and 69% for predicting no change", "least_change_taken_as_resolved": "17%"}}}, "density_g_per_cm3": {"mean": 2.674, "standard_error": 0.037, "cells": 6}, "youngs_modulus_gpa": {"mean": 101.504, "standard_error": 6.152, "cells": 6}, "refractive_index": {"mean": 1.606, "standard_error": 0.009, "cells": 4}, "static_dielectric_constant": {"mean": 6.431, "standard_error": 0.163, "cells": 4}, "tauc_gap_ev": {"mean": 6.298, "standard_error": 0.083, "cells": 4}, "mean_coordination": {"mean": 4.008, "standard_error": 0.028, "cells": 6}, "mean_bond_length_angstrom": {"mean": 1.68, "standard_error": 0.004, "cells": 6}, "formation_energy_ev_per_atom": {"mean": -2.929, "standard_error": 0.004, "cells": 6}, "neighbours": {"Al": {"O": {"number": 4.589, "median_distance_angstrom": 1.81}}, "B": {"O": {"number": 3.106, "median_distance_angstrom": 1.383}}, "O": {"Al": {"number": 1.861, "median_distance_angstrom": 1.81}, "B": {"number": 0.811, "median_distance_angstrom": 1.383}}}, "spectrum": {"note": "Near and below the gap it includes the defect states that so fast a quench leaves.", "photon_energy_ev": [5.3, 5.8, 6.3, 6.8, 7.3, 7.8, 8.3, 8.8, 9.3], "epsilon_2": [0.0, 0.002, 0.027, 0.078, 0.2, 0.344, 0.525, 0.851, 1.277]}, "notes_on_the_results": {"remarks": ["HSE06's highest filled and lowest empty levels at Γ, which may be a defect's, lie 6.01, 5.55, 6.07, 5.96 eV apart in the cells. It puts the six levels on each side of the gap 1.16 eV further apart, on average, than r²SCAN does.", "Tauc's line is fitted to the cells' mean r²SCAN spectrum of independent electrons, raised by that much, where α is 30,000 to 200,000 cm⁻¹. α first reaches 10,000 cm⁻¹ at 6.65 eV and 100,000 cm⁻¹ at 8.15 eV.", "The cells' own indices are 1.590, 1.592, 1.627, 1.616, and those cells' mean density is 2.710 g/cm³."]}, "run_times": ["melt and quench on the learned potential PET-MAD-S 1.6 (with VASP's single points, to correct its pressure), 6 runs (100 atoms): 4,888 to 7,010 s each on 4 vCPUs (AMD EPYC, Intel Xeon).", "r²SCAN+rVV10 relaxation in VASP, 6 runs (100 atoms): 176 to 552 s each on 16 vCPUs (AMD EPYC, Intel Xeon).", "r²SCAN response to a field in VASP, 4 runs (100 atoms): 821 to 1,133 s each on 16 vCPUs (AMD EPYC).", "r²SCAN+rVV10 force constants in VASP, 4 runs (100 atoms): 474 to 586 s each on 16 vCPUs (AMD EPYC).", "r²SCAN+rVV10 elastic constants in VASP, 6 runs (100 atoms): 623 to 1,196 s each on 16 vCPUs (AMD EPYC, Intel Xeon).", "HSE06 levels in VASP, 4 runs (100 atoms): 113 to 219 s each on 16 vCPUs (AMD EPYC).", "r²SCAN optical spectrum in VASP, 4 runs (100 atoms): 287 to 473 s each on 16 vCPUs (AMD EPYC, Intel Xeon)."]}